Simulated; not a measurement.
{"formula": "BaCuFeF7", "space_group": "Cc", "property": "piezoelectric response", "method": {"name": "r²SCAN+U (U = 2.5 eV on Fe), from the Berry phases and stresses of strained cells, the Born charges and the vibrations at Γ, at 0 K, with those charges from Berry phases, and with the electronic permittivity in HSE06, in its magnetic order", "program": "dft", "known_error": "In our tests of r²SCAN on three crystals like wurtzite, d₃₃ was 2 to 20% from the measured one, and a soft crystal's coefficients, or those whose electrons' and atoms' parts largely cancel, can be much further off; none of those tests was on a magnet."}, "notes": ["Perturbation theory here doesn't take r²SCAN with spin, so the electronic permittivity, on which k² and g rest in part, is HSE06's. In our tests HSE06's electronic permittivity was 5% below the measured one in MnO, and 7 to 25% below PBEsol+U's in four oxides.", "The coefficients are the independent ones of one domain, in Voigt's notation, with x along a and y in the plane of a and b. e is for a held strain, and d for a free crystal. Both change sign in the inverted crystal.", "The remaining notes are on the crystal's structure and ground state.", "A real form can lie above another if it is made at high pressure or temperature. DFT can also misrank two forms, as r²SCAN puts rutile above anatase, and hcp Co above bcc.", "r²SCAN+U can choose the wrong magnetic order, or give one to a crystal that really has none."], "caution": "The crystal's structure or ground state is in some doubt; see the notes after the results.", "values": {"largest_longitudinal_e_C_per_m2": 0.31, "largest_longitudinal_d_pC_per_N": 7.9, "largest_shear_d_pC_per_N": 9.9, "size_of_hydrostatic_d_pC_per_N": 2.8, "largest_longitudinal_g_mV_m_per_N": 84.1, "largest_thickness_coupling_k2_percent": 1.2, "largest_shear_thickness_coupling_k2_percent": 1.8, "largest_clamped_film_e31f_C_per_m2": 0.26, "largest_harvesting_figure_GPa": 0.75, "e_C_per_m2": {"e11": -0.14, "e12": -0.15, "e13": -0.11, "e15": 0.06, "e24": 0.05, "e26": 0.06, "e31": 0.06, "e32": 0.03, "e33": -0.31, "e35": 0.02}, "d_pC_per_N": {"d11": -0.7, "d12": -0.8, "d13": -0.6, "d15": 2.0, "d24": 1.2, "d26": 2.5, "d31": 2.3, "d32": 3.6, "d33": -7.9, "d35": 2.6}, "elastic_constants_GPa": {"C11": 120, "C12": 41.1, "C13": 48.0, "C22": 105, "C23": 56.4, "C33": 82.0, "C44": 36.9, "C55": 32.4, "C66": 25.0, "C15": 3.0, "C25": -0.6, "C35": 8.3, "C46": 2.5}}, "structure": {"cell": {"a": 10.723, "b": 10.044, "c": 5.602, "beta": 119.07}, "sites": [["Ba", "4a", 0, 0.1831, 0], ["Cu", "4a", 0.1891, 0.4039, 0.6271], ["Fe", "4a", 0.3137, 0.1106, 0.8532], ["F", "4a", 0.0093, 0.3182, 0.5206], ["F", "4a", 0.1269, 0.4239, 0.2353], ["F", "4a", 0.1301, 0.046, 0.7508], ["F", "4a", 0.2638, 0.2764, 0.971], ["F", "4a", 0.266, 0.1976, 0.5172], ["F", "4a", 0.3718, 0.4586, 0.7259], ["F", "4a", 0.3728, 0.0463, 0.2291]], "relaxed_in": "r²SCAN+U (U = 2.5 eV on Fe)", "starting_structure": "a calculated one from the Open Quantum Materials Database"}, "ground_state": {"method": "r²SCAN+U", "program": "dft", "energy_above_hull_meV_per_atom": 11, "magnetic_order": "antiferromagnetic"}, "notes_on_the_results": {"notes": ["The longitudinal e is largest in size along (x, y, z) = (0.05, 0.00, 1.00), at −0.31 C/m². Of that, +0.06 comes from the electrons with the atoms held, and −0.37 from the atoms' shifts.", "A plate's most nearly longitudinal thickness vibration has a coupling k² of up to 1.2%, with the plate's normal along (x, y, z) = (−0.06, 0.00, 1.00). Along it, the static permittivity with the cell held is 10.3, and the stiffness against stretching is 80 GPa. A shear thickness vibration's k² is up to 1.8%, with the normal along (x, y, z) = (0.28, 0.42, 0.86). Its motion is along (x, y, z) = (−0.58, −0.54, 0.61), with an e of 0.18 C/m² in size and a stiffness at zero field of 19.5 GPa. The static permittivity along that normal is 10.4.", "In a film that its substrate holds in the plane, the transverse coefficient e₃₁,f, which is the charge on its faces for a stretch in the plane, is up to 0.26 C/m² in size, with the film's normal along (x, y, z) = (−0.16, −0.16, 0.98). With that normal, e₃₁,f is +0.26 C/m² for a stretch along (x, y, z) = (0.84, −0.53, 0.05), against +0.24 for one across that. Of the +0.26, −0.11 comes from the electrons with the atoms held, and +0.37 from the atoms' shifts, to which the vibration at 81 cm⁻¹ (45% Ba, 39% F and 10% Cu, by kinetic energy) gives +0.22. The harvesting figure e₃₁,f²/ε is up to 0.75 GPa, with the normal along (x, y, z) = (0.80, 0.00, 0.60), where the film's relative permittivity is 10.0.", "In size, the largest longitudinal d is 7.9 pC/N, along (x, y, z) = (−0.06, 0.00, 1.00). The largest voltage coefficient g of a plate with electrodes on its faces, which is d over the free crystal's permittivity, both along its normal, is 84.1 mV m/N, along (x, y, z) = (−0.05, 0.00, 1.00). The largest shear coefficient of any cut is 9.9 pC/N in size, with the field along (x, y, z) = (0.26, 0.48, 0.84), and the shear in a plane that contains the field. The hydrostatic coefficient, which is the polarisation that an equal pressure on all sides gives, is 2.8 pC/N in size.", "For comparison, the crystal was relaxed again and calculated wholly in PBEsol, with a U of 7 eV on Cu and 3.5 eV on Fe. Its volume there is 0.7% smaller. Its gap on the k-mesh is then 2.97 eV. That gives a largest longitudinal e of 0.38 C/m² and d of 10.3 pC/N. That relaxation, and any run in PBEsol with phonons or Berry phases, count in this record's times, but not in its values.", "The remaining notes are on the crystal's structure and ground state.", "The crystal lies 11 meV per atom above another structure of this formula, one from the Materials Project in space group C2.", "The crystal has moments on Cu, which has no U, and in our tests on such compounds the gap in r²SCAN+U was typically a third of HSE06's."]}, "run_times": {"this_property": ["r²SCAN+U finite-difference Γ-point phonons with their ground state (40 atoms, 54 k-points, spin-polarised): 41 min on 16 vCPUs (AMD EPYC).", "r²SCAN+U single point with Berry-phase polarisation, 70 runs (40 atoms, spin-polarised): from 49 s (96 k-points) to 3.5 min (112 k-points) on 16 vCPUs, summing to 2.4 h.", "HSE06 single point (40 atoms, 16 k-points, spin-polarised): 2.2 min on 16 vCPUs (AMD EPYC).", "HSE06 DFPT permittivity and Born charges with their ground state (40 atoms, 16 k-points, further k-points of its own for the field's response, spin-polarised): 11 min on 32 vCPUs (AMD EPYC).", "PBEsol+U single point, 3 runs (40 atoms, spin-polarised): from 17 s (20 k-points) to 48 s (84 k-points) on 16 vCPUs (AMD EPYC), summing to 83 s.", "PBEsol+U search for the lowest filling of the orbitals (40 atoms, 6 k-points, spin-polarised, light settings): 2.0 min on 4 vCPUs (AMD EPYC).", "PBEsol+U relaxation (40 atoms, 20 k-points, spin-polarised, 8 steps): 41 s on 16 vCPUs (AMD EPYC).", "PBEsol+U single point with band energies, 2 runs (40 atoms, 84 k-points, spin-polarised): 72 s (bands at 16 k-points) and 2.4 min (bands at 76 k-points) on 16 vCPUs (AMD EPYC).", "PBEsol+U DFPT Γ-point phonons, permittivity and Born charges with their ground state (40 atoms, 36 k-points, further k-points of its own for the field's response, spin-polarised): 7.5 min on 16 vCPUs (AMD EPYC).", "PBEsol+U single point with Berry-phase polarisation, 9 runs (40 atoms, 45 k-points, spin-polarised): 22 to 43 s each on 16 vCPUs, summing to 4.8 min.", "Together these used 61 vCPU-hours."]}}